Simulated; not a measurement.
{"formula": "Lu2MoO6", "space_group": "I-42m", "property": "spin–orbit splittings at the band edges", "method": {"name": "r²SCAN with spin–orbit coupling", "program": "dft", "known_error": "In our tests on 11 semiconductors with no atom heavier than tellurium, r²SCAN's split-off energies were typically 5% under the measured ones (in Carrier and Wei, arXiv:cond-mat/0403409), while its gaps are usually too narrow, and its spin splittings have had only one test against measurement (Sakano et al., arXiv:1205.3005)."}, "notes": ["The bands, and so the gap, were made self-consistent with spin–orbit coupling, with no atom moved.", "r²SCAN puts lutetium's filled 4f level too high, so it may form the valence top here or mix into it, where a real crystal's doesn't.", "Coordinates of k are in the reciprocal axes of the conventional cell.", "The remaining notes are on the crystal's structure and ground state.", "In a wide-gap oxide of Ti, V, Nb, Ta, Mo or W, the gap in r²SCAN is typically 0 to 15% below the measured edge of absorption, by our tests."], "structure": {"cell": {"a": 4.007, "c": 15.108}, "sites": [["Lu", "4e", 0, 0, 0.3144], ["Mo", "2a", 0, 0, 0], ["O", "4d", 0, 0.5, 0.25], ["O", "8i", 0.2458, 0.2458, 0.0718]], "relaxed_in": "r²SCAN", "starting_structure": "a calculated one from the Alexandria database"}, "values": {"r²SCAN_gap_without_the_coupling_eV": 3.66, "r²SCAN_gap_with_the_coupling_eV": 3.54, "valence_top_at": "near k = (0.27, 0.27, 0.96)", "conduction_bottom_at": "near k = (0.52, 0, 0)", "valence_spin_splitting_meV": 13, "conduction_spin_splitting_meV": 5}, "ground_state": {"method": "r²SCAN", "program": "dft", "energy_above_hull_meV_per_atom": 63, "magnetic_order": "none"}, "notes_on_the_results": {"notes": ["Without the coupling, neither edge is a threefold level that lies clear of the other bands, so no split-off energy is given.", "Spins at the valence edge: the band's two branches lie 13 meV apart. The edge is a valley away from the k-points at which time reversal makes them meet, so it has no linear coefficient.", "Spins at the conduction edge: the band's two branches lie 5.0 meV apart. The edge is a valley away from the k-points at which time reversal makes them meet, so it has no linear coefficient. Of such points the band comes nearest to the edge at the zone-boundary point k = (0.5, 0, 0.5), 4.7 meV higher, near which its branches part by 2αk, with α of 0.07 eV Å along [0 1 0], under 0.05 roughly along [1 0 0], and next to nothing at right angles to both.", "The remaining notes are on the crystal's structure and ground state.", "The crystal lies 63 meV per atom above another structure of this formula, one from the Materials Project in space group C2/c."]}, "run_times": {"this_property": ["r²SCAN+SOC single point with band energies (9 atoms, 64 k-points, with a search for the band edges over many further k-points): 33 s on 16 vCPUs (AMD EPYC)."]}}